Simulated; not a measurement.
{"formula": "Ba3MgIn", "space_group": "Cmcm", "property": "relaxed structure and formation energy", "method": {"name": "r²SCAN", "program": "dft", "known_error": "On alloys and other crystals with few anions or none in our tests, it missed measured formation enthalpies by 0.05 eV per atom and volumes by 1.5% on average. Its competing phases and elements may have used any of our builds. Put on one zero, their energies agreed within 0.13 meV per atom in nine of ten, but about one magnetic run in fifty ended in another state."}, "notes": ["A learned potential took the relaxation's first steps, and DFT finished it. No distortion of lower symmetry was looked for, except any that an order of spins or orbitals brings, so the crystal may be unstable against one.", "The hull is built from a list of measured and predicted phases of these elements, in the same method. Most of those were relaxed by a learned potential and then loosely by DFT, which in a few left the potential's cell as it was.", "The states at the Fermi level are averaged over about 0.1 eV.", "A label such as Ba1 counts that element's sites, in the structure's order.", "The formation energy is relative to bcc Ba, hcp Mg and tetragonal In.", "Our list of phases has no other structure of this formula, so none was compared."], "structure": {"cell": {"a": 6.123, "b": 24.009, "c": 6.12}, "sites": [["Ba", "4c", 0, 0.076, 0.25], ["Ba", "4c", 0, 0.2495, 0.25], ["Ba", "4c", 0, 0.4228, 0.25], ["Mg", "4c", 0, 0.6619, 0.25], ["In", "4c", 0, 0.8402, 0.25]], "relaxed_in": "r²SCAN", "before_relaxation": {"source": "a calculated one from the Alexandria database", "space_group": "Cmcm", "cell": {"a": 6.136, "b": 23.739, "c": 6.131}, "sites": [["Ba", "4c", 0, 0.074, 0.25], ["Ba", "4c", 0, 0.2495, 0.25], ["Ba", "4c", 0, 0.4248, 0.25], ["Mg", "4c", 0, 0.6616, 0.25], ["In", "4c", 0, 0.8406, 0.25]]}}, "values": {"formation_energy_eV_per_atom": -0.27, "energy_above_hull_meV_per_atom": 38, "cohesive_energy_eV_per_atom": 2.31, "band_gap_eV": 0.0, "states_at_fermi_level_per_eV_per_atom": 0.63, "unenhanced_sommerfeld_coefficient_mJ_per_K2_per_mol_of_atoms": 1.5, "density_g_per_cm3": 4.07, "volume_Å3_per_atom": 44.99, "magnetic_order": "none", "dimensions_of_bonding": 3, "is_polar": false, "nearest_neighbours_Å": {"Ba–In": 3.65, "Ba–Mg": 3.67}, "neighbours": {"Ba1": "2 In at 3.66 Å, 2 Mg at 3.69 Å and 9 Ba at 4.17 to 4.78 Å", "Ba2": "4 Mg (2 at 3.72 and 2 at 3.73 Å), 4 In (2 at 3.74 and 2 at 3.76 Å) and 6 Ba (1 at 4.16, 1 at 4.17 and 4 at 4.33 Å)", "Ba3": "2 In at 3.65 Å, 2 Mg at 3.67 Å and 5 Ba (1 at 4.16 and 4 at 4.33 Å)", "Mg": "8 Ba at 3.67 to 3.73 Å", "In": "8 Ba at 3.65 to 3.76 Å"}, "lowest_mixture_of_other_formulas": [{"formula": "Ba28In11", "space_group": "Imm2", "share_of_atoms": 0.678, "formation_energy_eV_per_atom": -0.395, "structure_is_by_analogy": true}, {"formula": "BaMg2", "space_group": "P6_3/mmc", "share_of_atoms": 0.287, "formation_energy_eV_per_atom": -0.097, "structure_is_from": "the Materials Project"}, {"formula": "Ba2MgIn", "space_group": "Cmcm", "share_of_atoms": 0.035, "formation_energy_eV_per_atom": -0.375, "structure_is_from": "Alexandria"}], "energy_above_that_mixture_meV_per_atom": 38}, "notes_on_the_results": {"notes": ["The relaxed crystal is itself among the listed phases, one from Alexandria.", "No lower state came from starting with parallel or opposed spins. The relaxation ended with a net 0.25 μB in its cell of 10 atoms, which counts as only a trace, so the final run had no spin."]}, "run_times": {"relaxation_and_ground_state": ["The learned potential PET-MAD, first guess at the structure, which DFT may not use (10 atoms): 13 s on 4 vCPUs (AMD EPYC).", "r²SCAN single point, 8 runs (10 atoms): from 9 s (72 k-points, light settings) to 1.7 min (64 k-points, spin-polarised, light settings) on 4 vCPUs (AMD EPYC), summing to 5.1 min.", "r²SCAN single point, 2 runs (20 atoms, spin-polarised, light settings): 15 s (32 k-points) and 40 s (36 k-points) on 16 vCPUs (AMD EPYC).", "r²SCAN relaxation, 2 runs (10 atoms): 28 s (196 k-points, 4 steps) and 50 s (100 k-points, spin-polarised, 5 steps) on 16 vCPUs (AMD EPYC).", "r²SCAN single point with band energies (10 atoms, 100 k-points, bands at 103 k-points): 13 s on 16 vCPUs (AMD EPYC).", "Together these used 60 vCPU-minutes."]}}